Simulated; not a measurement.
{"formula": "In6WO12", "space_group": "R-3", "property": "point defect", "of": {"defect": "N on O's site", "site": ["O", "18f", 0.0167, 0.1766, 0.8813]}, "method": {"name": "HSE06 supercell at one k-point, with the atoms relaxed from where r²SCAN left them after a search in PBEsol, and corrected for its size, with r²SCAN's changes of energy in a larger supercell of 152 atoms", "program": "VASP 6.6.1, with our DFT code for the band gap and the permittivities, and pydefect 0.10.1 for the correction", "known_error": "Only two deep acceptors' levels were checked, which were 0.06 and 0.13 eV deeper than measured; those tests had no larger supercell and no relaxation in the hybrid."}, "notes": ["Each charge's spin was chosen at a k-point that splits degenerate levels, and in PBEsol unless another came close there, so a higher one may be the true one. Only the nearest neighbours are listed, so longer bonds may be left out. An element's sites are numbered in the order in which the structure lists them.", "In such a compound of W, HSE06's gap may be too wide as well as too narrow, and the levels' depths err with it.", "The remaining notes are on the crystal's structure and ground state.", "The gap in r²SCAN is typically 20 to 30% too narrow, by our tests."], "caution": "Some of these results are doubtful; see the notes after them.", "structure": {"cell": {"a": 9.517, "c": 8.951}, "sites": [["In", "18f", 0.0331, 0.2492, 0.6442], ["W", "3a", 0, 0, 0], ["O", "18f", 0.0167, 0.1766, 0.8813], ["O", "18f", 0.0193, 0.2186, 0.3945]], "relaxed_in": "r²SCAN", "starting_structure": "a measured one from the Crystallography Open Database"}, "values": {"host_band_gap_eV": 3.76, "stable_charges": null, "transition_levels": [{"charges": "+3/+2", "above_valence_band_eV": 1.46, "below_conduction_band_eV": 2.3}, {"charges": "+2/-1", "above_valence_band_eV": null, "below_conduction_band_eV": null}]}, "ground_state": {"method": "r²SCAN", "program": "our DFT code", "energy_above_hull_meV_per_atom": 7, "magnetic_order": "none"}, "notes_on_the_results": {"notes": ["Charges from +3 to −1 were calculated, in a supercell of 76 atoms whose images lie 9.5 Å apart. There, at one mean-value k-point, away from Γ, VASP relaxed 79 defect structures with PBEsol, and then, with r²SCAN, the best at each charge that the defect held. A relaxation stops, often at its first step in the second functional, once it is predicted to gain under 4 meV more in the first or 8 meV in the second, and that gain is counted. One that runs out of steps may have up to 50 meV left. The size correction (after Kumagai and Oba) uses a static permittivity of 18 to 45 by axis. Each of two sites of O had its own search through the charges. The numbers here are for the site O1, on which the defect costs least in r²SCAN, to within 0.05 eV, at a charge of +2.", "VASP then relaxed the perfect cell and five of the defect's structures in HSE06, on the same lattice. The perfect cell's atoms moved by up to 0.02 Å, which gained 0.05 eV, and the defect's structures were given the same moves beforehand. The valence-band top is the perfect cell's highest level, moved by r²SCAN's step from its k-point to the true top. The gap of 3.76 eV is HSE06's by our DFT code on r²SCAN's structure, plus the 0.06 eV by which relaxing widened it at the cell's k-point. These values leave out spin–orbit coupling, which hardly changes the ground state's gap.", "The study in r²SCAN has these doubts. The closed shell at a charge of +1 came out unstable beside a stable open one, from whose structure it wasn't started. So a lower form or spin of it may have been missed, and its energy and levels aren't settled. That charge may be the lowest in mid-gap, so the energy there isn't settled. The hybrid started only from its structures, so a level beside a charge of +1 isn't settled here either.", "With r²SCAN, VASP also relaxed the states that are stable or nearly so in a larger supercell, of 152 atoms whose images lie 12.5 Å apart, and corrected them likewise. That changed their energies by +0.52 eV at +3, +0.08 eV at +2, +0.06 eV at +1, 0.00 eV at 0 and +0.05 eV at −1. HSE06 wasn't run in that cell, and its energies at those charges are given the same changes. A still larger cell might move a level by up to as much again, either way.", "As the Fermi level rises through the gap, the defect's charge seems to go from +3 to +2, then −1. (+3/+2) lies 1.46 eV above the valence-band top and 2.30 eV below the conduction-band bottom. (+2/−1) isn't settled, and came out 2.00 eV above the valence-band top and 1.75 eV below the conduction-band bottom. It takes more than one electron at once (negative U), and there the charge +1 lies 0.19 eV higher and 0 lies 0.37 eV higher.", "Counting from the valence-band top, the study from r²SCAN's energies, in HSE06's gap of 3.70 eV on r²SCAN's structure, has (+3/+2) at 1.44 eV; (+2/−1) at 1.94 eV. Not all of that study's levels are settled.", "At a charge of −1, it has 1 W at 1.79 Å and 2 In at 2.19 to 2.32 Å, where O had 1 W at 1.92 Å and 2 In at 2.22 to 2.30 Å. At a charge of +2, with one unpaired electron and 81% of the atoms' spin on one N and one O, it has 1 O at 1.34 Å, 1 W at 2.00 Å and 1 In at 2.36 Å, where O had 1 W at 1.92 Å and 2 In at 2.22 to 2.30 Å (of which 1 In is now 2.93 Å away), and lies 0.9 Å off the site, and one O atom has moved 0.7 Å towards the defect's site. At a charge of +3, with two unpaired electrons and 85% of the atoms' spin on one N and one O, it has 1 O at 1.26 Å and 1 In at 2.27 Å, where O had 1 W at 1.92 Å and 2 In at 2.22 to 2.30 Å (of which 1 In is now 3.03 Å away and 1 W is now 3.54 Å away), and lies 1.7 Å off the site.", "The defect's own relaxation in HSE06 gained 0.08 eV at +3, 0.05 eV at +2, 0.02 eV at +1, 0.02 eV at 0 and 0.02 eV at −1.", "The following capture's numbers are only for information, and aren't settled, since one of its two states isn't counted as stable. At a charge of 0 the defect can capture an electron from the conduction-band bottom, which frees 2.13 eV. The atoms then move, by 3.8 amu^½ Å in mass-weighted distance, and give 1.62 eV to phonons, so the emission peaks at 0.51 eV. Of that relaxation, 0.37 eV is the correction for the cell's size, mostly for the ions' polarisation beyond it. The motion and its forces are only those within the cell. By the forces that set off that motion, the phonons' mean energy is 51 meV, and so the Huang–Rhys factor is 32. That makes the band 0.68 eV wide at half its height in the cold, and 0.78 eV at 300 K. The two states' parabolas cross 0.04 eV up, which is the classical barrier to capture without light. Any error in HSE06's gap passes into these energies. This capture is at the level (0/−1), 1.63 eV above the valence-band top and 2.13 eV below the conduction-band bottom. That isn't among the levels above, since the state at a charge of 0 misses being stable by 0.37 eV where it comes nearest. In that state, with one unpaired electron and 65% of the atoms' spin on one N, it has 1 W at 1.98 Å and 2 In at 2.22 to 2.29 Å, where O had 1 W at 1.92 Å and 2 In at 2.22 to 2.30 Å.", "The levels on the other site are only for information, and are from r²SCAN's energies in the first supercell, counted from HSE06's valence-band top. On O2 it costs 0.11 eV more in mid-gap, and has (+3/+2) at 1.58 eV; (+2/−1) at 2.04 eV."]}, "run_times": {"this_property": ["Our DFT code, r²SCAN single point (19 atoms, 54 k-points): 5 s on 4 vCPUs (Intel Xeon 6975P-C).", "Our DFT code, HSE06 single point with band energies (19 atoms, 54 k-points, bands at 2 k-points): 58 s on 16 vCPUs (AMD EPYC).", "Our DFT code, r²SCAN single point with band energies (19 atoms, 100 k-points, bands at 4 k-points): 14 s on 4 vCPUs (Intel Xeon Platinum 8488C).", "Our DFT code, r²SCAN DFPT Γ-point phonons, permittivity and Born charges with their ground state (19 atoms, 81 k-points, further k-points of its own for the field's response): 52 s on 16 vCPUs (AMD EPYC).", "pydefect, finite-size charge corrections, 91 runs: 2 to 4 s each on 4 vCPUs, summing to 3.7 min.", "Its runs, timed or not, include those on the perfect crystal, and the semilocal search for the defect's structures."]}}